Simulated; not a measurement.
{"material": "amorphous Y₀.₈Sr₀.₂O₁.₄ on Si", "family": "amorphous insulators on silicon, germanium and other cubic channels", "design": {"channel": "Si", "host": "Y", "guest": "Sr", "share": 0.2, "nitrogen": 0}, "what": "one cell of amorphous Y₀.₈Sr₀.₂O₁.₄", "formula": "Sr8Y32O56", "method": "Quenched from the melt with the learned potential PET-MAD, which also gave the vibrations, and relaxed with its cell in r²SCAN (our DFT code). The gap with vibrations is from one snapshot, so its difference from the gap at rest is noisy. A gap is at Γ. It passes over one filled level for every 20 anions, and up to as many empty ones that are spread over fewer than ten atoms. The optical permittivity is from r²SCAN in VASP.", "check_against_measurements": {"summary": "This method failed its check, against internal photoemission from one group on 12 channels and photoemission from seven groups on silicon. Between channels, a change in the insulator's conduction edge over the channel's valence edge was 0.68 eV off (root mean square), where 0.5 was allowed and predicting no change gives 0.70. A change of insulator was 0.69 eV off for electrons, against 0.64, and 0.87 for holes, against 0.92. Without silica, both were about twice as far off as predicting no change. Against internal photoemission, the conduction edges of insulators other than silica lay 0.5 eV too low on silicon, on average, and 0.5 eV too high on germanium. Barriers for holes were 0.7 eV too high on average, and Al₂O₃'s and HfO₂'s on silicon 0.9 to 2.3 eV too high. Nine of the alloy channels weren't compared, SiGe among them. The channel's gap, which the barrier for electrons subtracts, is unchecked, as are the density, the permittivity and the bonds.", "properties": {}}, "caveats": ["By our own rule, a cell is partly crystallised if its cations' strongest Bragg peak is over half a perfect crystal's. Glassy ones have 0.15 to 0.4 of it, and some lie between.", "The hybrid's gaps of these glasses can miss those of real films by about 2 eV either way. Silica's is 9.9 eV against a measured 8.9 (Afanas'ev and Stesmans, 2000)."], "quench_ps": 13.8, "partly_crystallised": false, "density_g_cm3": 4.626, "optical_permittivity_zz": 3.58, "gap_ev": {"r2scan": 3.446, "hse06": 4.393, "dielectric_dependent_pbe0": 5.376, "dielectric_dependent_pbe0_with_vibrations": 5.351}, "cations": {"Sr": {"anions_around": 5.5, "median_bond_angstrom": 2.564}, "Y": {"anions_around": 5.719, "median_bond_angstrom": 2.269}}, "largest_force_left_ev_angstrom": 0.38, "structure_from_learned_potential": {"lattice_angstrom": [[11.806, 0.0, 0.0], [0.0, 11.806, 0.0], [0.0, 0.0, 11.806]], "sites_fractional": [["Y", 0.526, 0.3332, 0.0431], ["O", 0.0079, 0.4576, 0.6828], ["Y", 0.0479, 0.2788, 0.6323], ["O", 0.7542, 0.2596, 0.3064], ["O", 0.6084, 0.7034, 0.3648], ["O", 0.3032, 0.0256, 0.5054], ["Y", 0.6329, 0.8733, 0.2882], ["Sr", 0.8088, 0.1846, 0.0884], ["Y", 0.7826, 0.3237, 0.8215], ["Y", 0.3846, 0.0382, 0.3466], ["Y", 0.2762, 0.5273, 0.036], ["Y", 0.5221, 0.6132, 0.2204], ["Y", 0.5739, 0.2305, 0.3103], ["O", 0.4691, 0.2221, 0.4586], ["O", 0.8559, 0.6333, 0.1493], ["O", 0.8672, 0.9221, 0.8256], ["Y", 0.1556, 0.7568, 0.4686], ["O", 0.423, 0.0627, 0.6967], ["Sr", 0.5433, 0.4088, 0.5629], ["O", 0.4181, 0.5499, 0.3787], ["O", 0.3403, 0.9082, 0.0354], ["O", 0.2035, 0.6725, 0.2943], ["O", 0.8352, 0.5046, 0.88], ["O", 0.9445, 0.2233, 0.7878], ["Y", 0.7762, 0.4902, 0.0582], ["O", 0.4523, 0.195, 0.9306], ["Y", 0.0869, 0.1269, 0.8761], ["Y", 0.9058, 0.8834, 0.3729], ["O", 0.5747, 0.0482, 0.3271], ["Y", 0.8539, 0.1801, 0.4485], ["O", 0.8037, 0.5365, 0.4464], ["O", 0.6375, 0.6904, 0.9009], ["O", 0.218, 0.2076, 0.9835], ["O", 0.419, 0.853, 0.3344], ["O", 0.3774, 0.3684, 0.6714], ["Y", 0.7088, 0.8413, 0.8001], ["O", 0.9588, 0.7277, 0.4892], ["O", 0.6623, 0.4058, 0.7194], ["O", 0.033, 0.5013, 0.3179], ["Y", 0.2773, 0.8207, 0.2011], ["Y", 0.6837, 0.5781, 0.764], ["O", 0.1262, 0.9007, 0.5891], ["Y", 0.7391, 0.6933, 0.5064], ["O", 0.5937, 0.7685, 0.137], ["Sr", 0.5834, 0.0423, 0.5404], ["O", 0.6998, 0.3324, 0.9888], ["O", 0.6628, 0.9762, 0.7016], ["Sr", 0.0509, 0.9943, 0.171], ["O", 0.5914, 0.9258, 0.9277], ["O", 0.7912, 0.7081, 0.6892], ["Y", 0.4559, 0.7004, 0.4732], ["O", 0.8134, 0.8992, 0.2166], ["O", 0.1137, 0.8008, 0.0979], ["O", 0.0819, 0.5346, 0.0426], ["O", 0.192, 0.2139, 0.7386], ["O", 0.8886, 0.3716, 0.136], ["O", 0.9954, 0.1377, 0.0419], ["Y", 0.8586, 0.4216, 0.3153], ["O", 0.4635, 0.202, 0.1702], ["O", 0.6106, 0.4643, 0.1647], ["O", 0.1691, 0.5722, 0.5178], ["O", 0.2053, 0.4637, 0.8624], ["Y", 0.0372, 0.6387, 0.1824], ["O", 0.3741, 0.6743, 0.1037], ["Y", 0.1119, 0.0463, 0.4722], ["Y", 0.3453, 0.0992, 0.059], ["Y", 0.2346, 0.5005, 0.3511], ["O", 0.5776, 0.6265, 0.5993], ["Sr", 0.0886, 0.3254, 0.114], ["Y", 0.3279, 0.2027, 0.5914], ["O", 0.7311, 0.1674, 0.5789], ["Sr", 0.2772, 0.5929, 0.707], ["O", 0.4159, 0.4402, 0.9561], ["Y", 0.2926, 0.9196, 0.6791], ["Sr", 0.9832, 0.8111, 0.7012], ["Y", 0.4802, 0.7857, 0.9752], ["O", 0.258, 0.0311, 0.2179], ["Y", 0.8276, 0.0776, 0.7176], ["O", 0.162, 0.9614, 0.8282], ["O", 0.9395, 0.3398, 0.4695], ["O", 0.7227, 0.1528, 0.85], ["O", 0.2577, 0.4262, 0.1836], ["O", 0.319, 0.7634, 0.5767], ["O", 0.1021, 0.8837, 0.3447], ["Y", 0.0303, 0.5292, 0.8553], ["O", 0.172, 0.225, 0.4975], ["O", 0.9585, 0.0606, 0.3511], ["O", 0.7384, 0.879, 0.4516], ["Y", 0.1958, 0.8155, 0.9253], ["Y", 0.5572, 0.0765, 0.8305], ["Sr", 0.7793, 0.7931, 0.0542], ["O", 0.1012, 0.6914, 0.8142], ["Y", 0.317, 0.3169, 0.8432], ["O", 0.9695, 0.1051, 0.5852], ["O", 0.3478, 0.772, 0.8298], ["Y", 0.9847, 0.5316, 0.515]]}, "structure_after_r2scan": {"lattice_angstrom": [[11.478, -0.14, 0.158], [-0.14, 11.551, 0.168], [0.158, 0.168, 12.031]], "sites_fractional": [["Y", 0.5285, 0.3077, 0.0213], ["O", 0.0125, 0.4489, 0.7015], ["Y", 0.0532, 0.2841, 0.6197], ["O", 0.7187, 0.3489, 0.371], ["O", 0.5812, 0.7108, 0.3813], ["O", 0.2941, 0.0624, 0.4749], ["Y", 0.6266, 0.8801, 0.281], ["Sr", 0.8008, 0.1215, 0.1376], ["Y", 0.8065, 0.3104, 0.8468], ["Y", 0.3916, 0.0851, 0.3157], ["Y", 0.2903, 0.5262, 0.0256], ["Y", 0.5183, 0.5969, 0.2365], ["Y", 0.5772, 0.2781, 0.2889], ["O", 0.4722, 0.2295, 0.43], ["O", 0.8746, 0.5865, 0.1809], ["O", 0.8898, 0.9543, 0.8085], ["Y", 0.15, 0.7629, 0.4689], ["O", 0.4285, 0.0816, 0.6624], ["Sr", 0.6447, 0.3807, 0.5603], ["O", 0.4118, 0.5185, 0.3798], ["O", 0.3401, 0.8887, 0.0321], ["O", 0.2341, 0.6872, 0.3207], ["O", 0.8761, 0.4617, 0.9454], ["O", 0.9439, 0.209, 0.7647], ["Y", 0.7889, 0.4303, 0.0998], ["O", 0.4455, 0.1781, 0.9142], ["Y", 0.0585, 0.0881, 0.8569], ["Y", 0.9028, 0.8923, 0.3674], ["O", 0.6271, 0.0913, 0.2885], ["Y", 0.8544, 0.2128, 0.4156], ["O", 0.7862, 0.5527, 0.4901], ["O", 0.6548, 0.695, 0.9184], ["O", 0.2021, 0.1595, 0.9661], ["O", 0.4372, 0.9079, 0.3004], ["O", 0.3599, 0.3788, 0.6815], ["Y", 0.7239, 0.8562, 0.8174], ["O", 0.9438, 0.7476, 0.5063], ["O", 0.7006, 0.4219, 0.7482], ["O", 0.0331, 0.5553, 0.3637], ["Y", 0.2841, 0.8324, 0.2108], ["Y", 0.6381, 0.5875, 0.7724], ["O", 0.1107, 0.9284, 0.5656], ["Y", 0.7235, 0.7181, 0.53], ["O", 0.6073, 0.753, 0.1484], ["Sr", 0.581, 0.0387, 0.5132], ["O", 0.716, 0.2769, 0.0178], ["O", 0.6656, 0.9584, 0.6829], ["Sr", 0.0509, 0.9895, 0.1524], ["O", 0.5777, 0.9261, 0.9151], ["O", 0.7755, 0.7104, 0.7077], ["Y", 0.4313, 0.6691, 0.4848], ["O", 0.8224, 0.8931, 0.2054], ["O", 0.1185, 0.8048, 0.113], ["O", 0.1175, 0.6094, 0.0107], ["O", 0.1931, 0.1781, 0.7076], ["O", 0.89, 0.3224, 0.2075], ["O", 0.9679, 0.1228, 0.0182], ["Y", 0.8631, 0.4756, 0.3398], ["O", 0.4455, 0.2027, 0.158], ["O", 0.5944, 0.438, 0.1602], ["O", 0.1777, 0.5792, 0.536], ["O", 0.1741, 0.405, 0.9149], ["Y", 0.0788, 0.6254, 0.1909], ["O", 0.3844, 0.6586, 0.1295], ["Y", 0.1113, 0.0622, 0.4349], ["Y", 0.3419, 0.0773, 0.0438], ["Y", 0.2166, 0.4767, 0.3793], ["O", 0.5519, 0.629, 0.6171], ["Sr", 0.0842, 0.2947, 0.0883], ["Y", 0.338, 0.2361, 0.5667], ["O", 0.7247, 0.1789, 0.5461], ["Sr", 0.2847, 0.586, 0.7122], ["O", 0.4149, 0.419, 0.9403], ["Y", 0.2702, 0.9626, 0.6514], ["Sr", 0.9938, 0.8188, 0.7009], ["Y", 0.4894, 0.7692, 0.9956], ["O", 0.2471, 0.0449, 0.2089], ["Y", 0.8215, 0.0889, 0.6774], ["O", 0.1644, 0.9306, 0.8152], ["O", 0.9397, 0.3677, 0.4839], ["O", 0.7018, 0.1677, 0.7943], ["O", 0.1895, 0.4635, 0.1885], ["O", 0.3167, 0.7901, 0.5754], ["O", 0.0973, 0.8917, 0.3397], ["Y", 0.0384, 0.5214, 0.8666], ["O", 0.1891, 0.2973, 0.4704], ["O", 0.948, 0.0778, 0.318], ["O", 0.7283, 0.8909, 0.4392], ["Y", 0.1934, 0.7804, 0.9332], ["Y", 0.5467, 0.0701, 0.8006], ["Sr", 0.7983, 0.7419, 0.0754], ["O", 0.1092, 0.6813, 0.7895], ["Y", 0.3024, 0.2906, 0.8388], ["O", 0.967, 0.1285, 0.5431], ["O", 0.3489, 0.6766, 0.8964], ["Y", 0.975, 0.5486, 0.5519]]}, "run_times": ["r²SCAN and HSE06 on the channel's crystal in our DFT code (8 atoms): 26 s on 16 vCPUs (Intel Xeon).", "melt, quench and vibrations of the glass with PET-MAD, 6 runs (96 atoms): 1,679 to 1,989 s each on 4 vCPUs (AMD EPYC).", "r²SCAN relaxation of the glass in our DFT code, 6 runs (96 atoms): 78 to 909 s each on 16 vCPUs (AMD EPYC, Intel Xeon).", "levels of the glass in our DFT code, once with HSE06 and twice with dielectric-dependent PBE0, 6 runs (96 atoms): 176 to 402 s each on 16 vCPUs (AMD EPYC).", "melt and quench of the insulator on the channel with PET-MAD, 10 runs (212 atoms): 587 to 1,055 s each on 16 vCPUs (AMD EPYC, Intel Xeon).", "r²SCAN relaxation of the stack in our DFT code, 10 runs (212 atoms): 117 to 245 s each on 16 vCPUs (AMD EPYC, Intel Xeon)."]}